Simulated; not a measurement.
{"material": "amorphous As₈Se₉₂", "family": "infrared chalcogenide glasses", "design": {"base": "Se", "second": "As", "second_percent": 8, "third": null, "third_percent": 0, "fourth": null, "fourth_percent": 0}, "nominal_atomic_percent": {"As": 8.0, "Se": 92.0}, "method": "One cell of this glass, which learned potentials quenched from the melt and DFT then relaxed. One cell's values scatter about the glass's. The melts were cooled under a load, which was chosen to bring six trial glasses near their measured densities. So fast a quench leaves more disorder than a real glass has, and the composition may really crystallise or unmix. VASP then calculated the cells in r²SCAN+rVV10 at one k-point, without spin. A cell counts as relaxed if no force is over 0.15 eV/Å. A learned potential proposes how the ions follow a strain or a field, and directions in which it slides are pinned. That can leave one cell's modulus a fifth too high. The moduli are Voigt's averages, an upper bound. Neighbours are counted within 0.4 Å of the sum of their covalent radii but not across four-membered rings, and their means are over the atoms. The mean bond length averages each kind of bond's median. The formation energy is from the elements' crystals and molecules, whose runs had their own cutoff and k-meshes, with no correction. The electrons' responses are plain r²SCAN's. The spectrum is of independent electrons on a finer mesh, with the empty bands raised by HSE06's shift. Tauc's line is fitted where α is 100,000 to 400,000 per cm. The index is at 1550 nm, from that spectrum alone. The index leaves out the defects' absorption, below the Tauc gap or under 0.25 eV in r²SCAN. A nearly gapless cell's index can be a fifth from the others'.", "check_against_measurements": {"summary": "Against measurements on chalcogenide films and glasses, this method's mean error, and its root-mean-square error in a change, were: density 3% low and 4% (32 cases, and 1 with no value); Young's modulus 14% low and 20% (32 cases); index 7% high and 11% (18 cases); dielectric constant κ 4% high and 24% (8 cases, and 2 with no value); Tauc gap 22% low and 29% (27 cases). Over amorphous materials of all sorts, they were 1% high and 2% for 50 bond lengths, and 1% high and 13% for 53 coordination numbers. Between like materials the Tauc gap did no better than predicting no change. There were too few cases to judge dielectric constant κ. No formation energy or thermal conductivity was compared.", "properties": {"density": {"bar": "met", "least_change_taken_as_resolved": "10%"}, "Young's modulus": {"bar": "missed, with an error in a change of 20%, against a bar of 13% and 44% for predicting no change", "least_change_taken_as_resolved": "22%"}, "refractive index": {"bar": "missed, with an error in a change of 11%, against a bar of 3.5% and 22% for predicting no change", "least_change_taken_as_resolved": "13%"}, "mean bond length": {"bar": "missed, with an error in a change of 2.7% among films, against a bar of 2% and 22% for predicting no change", "least_change_taken_as_resolved": "4%"}, "mean coordination number": {"bar": "missed, with an error in a change of 13% (15% among films), against a bar of 10% and 69% for predicting no change", "least_change_taken_as_resolved": "17%"}}, "failed": {"Tauc gap, between like materials": "an error in a change of 29%, against a bar of 9% and 24% for predicting no change"}}, "atoms_in_the_cell": {"As": 8, "Se": 92}, "density_g_per_cm3": 4.353, "youngs_modulus_gpa": 14.664, "mean_coordination": 2.08, "mean_bond_length_angstrom": 2.374, "formation_energy_ev_per_atom": 0.065, "bulk_modulus_gpa": 12.013, "shear_modulus_gpa": 5.655, "failures": [], "structure_from_the_learned_potential": {"cubic_cell_side_angstrom": 14.519, "positions_angstrom": {"As": [[5.705, 12.387, 4.438], [2.048, 2.009, 4.524], [14.011, 8.557, 3.207], [12.393, 12.525, 0.149], [0.727, 13.198, 4.615], [6.245, 8.334, 7.757], [9.047, 13.822, 10.911], [12.63, 12.547, 10.444]], "Se": [[3.185, 13.661, 0.313], [7.39, 5.237, 13.841], [11.889, 2.129, 9.658], [0.413, 2.87, 11.676], [8.88, 14.014, 1.083], [6.015, 9.853, 11.877], [1.473, 13.481, 10.368], [6.057, 11.685, 1.077], [14.199, 13.715, 13.689], [0.866, 6.564, 9.643], [3.325, 12.567, 9.287], [13.548, 1.119, 8.319], [13.179, 11.516, 6.933], [5.998, 3.062, 2.409], [5.521, 3.299, 6.59], [13.118, 3.897, 10.668], [5.698, 11.815, 6.8], [11.62, 1.474, 0.922], [3.855, 8.577, 13.696], [2.128, 3.49, 8.137], [9.405, 3.534, 5.421], [4.303, 4.622, 3.201], [8.201, 1.542, 10.846], [11.577, 9.891, 6.488], [3.165, 9.774, 3.465], [11.767, 11.815, 3.551], [11.684, 1.367, 3.269], [5.36, 0.195, 4.954], [2.736, 5.358, 11.937], [9.393, 1.865, 3.844], [3.995, 0.829, 11.694], [2.404, 10.391, 12.856], [8.661, 14.132, 7.028], [7.709, 1.25, 0.054], [10.135, 9.79, 1.378], [3.063, 9.135, 8.131], [12.756, 14.44, 11.988], [0.213, 3.354, 5.446], [0.757, 0.512, 3.078], [10.662, 5.865, 8.868], [14.068, 6.197, 3.664], [11.356, 10.878, 11.624], [5.028, 1.798, 8.275], [10.864, 6.953, 5.462], [4.655, 13.551, 13.042], [6.875, 13.032, 10.324], [0.241, 11.524, 10.856], [12.654, 3.484, 0.257], [3.407, 12.116, 3.582], [1.02, 7.961, 7.801], [7.913, 8.206, 5.989], [0.429, 6.349, 0.211], [13.51, 6.849, 12.898], [9.228, 4.758, 0.699], [3.323, 4.288, 6.233], [12.46, 13.22, 5.297], [10.733, 6.387, 14.418], [4.181, 7.234, 11.817], [13.611, 11.676, 2.057], [2.445, 11.535, 7.388], [13.05, 1.921, 6.154], [12.57, 10.362, 13.572], [10.183, 13.743, 8.758], [6.409, 7.158, 4.514], [2.01, 11.494, 0.282], [8.089, 12.081, 14.518], [9.085, 2.214, 12.917], [7.804, 9.023, 13.305], [3.686, 3.996, 13.637], [9.262, 5.25, 10.656], [0.18, 8.129, 11.361], [13.11, 6.285, 5.788], [5.261, 2.681, 12.53], [4.576, 7.961, 6.097], [6.162, 6.134, 8.722], [1.537, 14.125, 6.548], [6.505, 9.704, 2.43], [8.046, 11.928, 6.48], [0.939, 8.383, 1.275], [7.357, 10.731, 10.157], [3.903, 3.384, 9.678], [9.895, 5.438, 4.017], [2.302, 3.618, 2.642], [5.012, 1.013, 2.707], [11.281, 7.738, 1.744], [11.463, 7.942, 9.579], [1.273, 9.34, 4.767], [6.872, 7.386, 0.166], [7.525, 6.795, 10.54], [8.671, 10.135, 3.199], [0.309, 3.052, 14.127], [10.227, 9.574, 8.397]]}}, "structure_relaxed_by_dft": {"cubic_cell_side_angstrom": 14.423, "positions_angstrom": {"As": [[5.733, 12.614, 3.984], [1.993, 2.19, 4.441], [13.796, 8.595, 3.464], [11.958, 12.005, 0.578], [1.272, 12.999, 4.517], [6.543, 7.764, 8.113], [9.005, 13.644, 10.518], [12.394, 12.626, 10.832]], "Se": [[2.828, 13.677, 14.014], [6.819, 5.867, 14.077], [12.028, 1.71, 9.538], [0.601, 2.938, 11.678], [8.913, 13.907, 0.71], [5.678, 9.997, 11.352], [1.274, 13.406, 10.558], [6.024, 11.467, 0.722], [13.544, 13.635, 14.29], [0.604, 6.318, 9.753], [3.11, 12.429, 9.536], [13.76, 0.932, 8.14], [13.107, 10.536, 7.118], [6.071, 3.348, 2.24], [5.124, 3.716, 6.125], [13.005, 3.55, 10.743], [5.641, 11.985, 6.313], [11.456, 2.451, 0.76], [4.092, 8.711, 13.593], [1.79, 3.706, 7.745], [9.488, 3.027, 5.298], [4.137, 4.835, 2.835], [8.346, 1.523, 10.428], [11.061, 9.549, 6.721], [3.267, 9.661, 3.881], [11.728, 12.151, 4.071], [11.453, 1.022, 2.671], [5.262, 0.492, 4.471], [2.797, 5.316, 12.282], [9.317, 1.544, 3.517], [4.136, 0.877, 11.241], [2.128, 10.007, 12.872], [8.836, 13.963, 6.666], [7.719, 1.274, 14.172], [9.964, 9.624, 1.456], [3.15, 8.94, 8.558], [12.58, 0.086, 12.305], [14.294, 3.226, 5.112], [0.983, 0.406, 3.062], [10.833, 6.203, 9.286], [14.077, 6.214, 3.703], [11.001, 11.093, 12.112], [4.787, 2.216, 7.86], [10.689, 6.529, 5.535], [4.765, 13.502, 12.635], [6.766, 13.206, 9.829], [0.036, 11.472, 11.197], [13.518, 3.556, 0.812], [3.406, 12.014, 3.241], [1.051, 7.91, 8.145], [7.828, 8.11, 6.068], [1.083, 6.84, 0.433], [13.754, 6.43, 13.292], [8.865, 4.853, 0.513], [2.896, 4.664, 5.888], [12.847, 12.693, 6.003], [10.551, 6.325, 14.404], [4.196, 7.175, 11.835], [13.467, 11.657, 2.467], [2.382, 11.718, 7.407], [12.999, 1.485, 5.957], [12.451, 10.024, 13.65], [10.27, 13.446, 8.416], [6.458, 7.364, 4.336], [2.376, 11.476, 0.264], [8.053, 11.939, 14.138], [9.109, 2.226, 12.545], [7.776, 9.063, 12.169], [4.063, 3.815, 13.572], [9.698, 5.026, 10.931], [14.099, 7.801, 11.459], [13.077, 6.241, 5.822], [5.403, 2.733, 11.989], [4.51, 8.0, 6.84], [6.801, 5.371, 8.496], [2.152, 13.997, 6.465], [6.393, 9.501, 2.751], [7.973, 11.776, 6.217], [0.415, 8.913, 1.315], [6.662, 10.881, 9.398], [3.568, 3.68, 9.295], [9.846, 5.033, 4.016], [2.322, 3.518, 2.382], [5.12, 1.292, 2.202], [10.969, 7.531, 1.975], [11.128, 8.38, 10.136], [1.24, 9.428, 4.963], [7.206, 8.174, 14.25], [7.381, 5.614, 10.744], [8.572, 10.214, 3.241], [0.493, 2.181, 13.96], [9.76, 9.669, 8.705]]}}, "run_times": ["melt and quench on a learned NEP in LAMMPS, and an anneal on PET-MAD-S 1.6, 6 runs (100 atoms): 980 to 1,199 s each on 4 vCPUs (AMD EPYC, Intel Xeon).", "r²SCAN+rVV10 relaxation in VASP, 6 runs (100 atoms): 389 to 2,600 s each on 16 vCPUs (AMD EPYC, Intel Xeon).", "r²SCAN response to a field in VASP, 4 runs (100 atoms): 1,420 to 2,636 s each on 16 vCPUs (AMD EPYC, Intel Xeon).", "r²SCAN+rVV10 force constants in VASP, 4 runs (100 atoms): 351 to 512 s each on 16 vCPUs (AMD EPYC).", "r²SCAN+rVV10 elastic constants in VASP, 6 runs (100 atoms): 729 to 1,267 s each on 16 vCPUs (AMD EPYC).", "HSE06 levels in VASP, 4 runs (100 atoms): 146 to 219 s each on 16 vCPUs (AMD EPYC).", "r²SCAN optical spectrum in VASP, 4 runs (100 atoms): 452 to 950 s each on 16 vCPUs (AMD EPYC, Intel Xeon)."]}